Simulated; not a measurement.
{"material": "amorphous Al₀.₉Hf₀.₁O₁.₅₅ on GaN", "family": "amorphous insulators on GaN and silicon carbide", "design": {"channel": "GaN", "host": "Al", "guest": "Hf", "share": 0.1, "nitrogen": 0}, "what": "one cell of amorphous Al₀.₉Hf₀.₁O₁.₅₅", "formula": "Al42Hf5O73", "method": "Quenched from the melt with the learned potential PET-MAD, which also gave the vibrations, and relaxed with its cell in r²SCAN (our DFT code). The gap with vibrations is from one snapshot, so its difference from the gap at rest is noisy. A gap is at Γ. It passes over one filled level for every 20 anions, and up to as many empty ones that are spread over fewer than ten atoms. Our DFT code is version 0.2.0, and VASP is version 6.6.1, in our patched build r10. PET-MAD gives forces in two ways, as the gradient of its energy and by a quicker direct prediction, which needn't agree with it. This cell was quenched with the gradient, and the glasses in the method's own check against measurements with the direct forces. The optical permittivity is from r²SCAN in VASP.", "check_against_measurements": {"summary": "Barriers for holes were compared with 18 photoemission values from three groups, mostly of simple oxides on GaN. A change of insulator within one group's values was 0.63 eV off, against 1.03 eV for predicting no change, but among the metal oxides alone it was hardly better than predicting no change. Barriers for electrons failed the same check (1.6 eV off, no better than no change), and oxynitrides, the interface's own dipole and the other properties are unchecked.", "properties": {"barrier for holes": {"bar": "missed, with an error in a change of 0.63 eV, where 0.5 was allowed and predicting no change gives 1.03", "least_change_taken_as_resolved": "0.65 eV"}}, "failed": {"barrier for electrons": "an error in a change of 1.63 eV, against a bar of 0.50 and 1.60 for predicting no change"}}, "known_limit": "Against 12 measured cases on GaN and SiC, ten of this method's conduction edges were within about 0.8 eV, as often high as low. MgO's was about 3 eV too low, and that of an oxide of Al and Ti 1.5 eV too high. So a change in the barrier for electrons between insulators was no better than predicting none.", "caveats": ["By our own rule, a cell is partly crystallised if its cations' strongest Bragg peak is over half a perfect crystal's. Glassy ones have 0.15 to 0.4 of it, and some lie between.", "The hybrid's gaps of these glasses can miss those of real films by about 2 eV either way. Silica's is 9.9 eV against a measured 8.9 (Afanas'ev and Stesmans, 2000), and MgO's barriers on GaN are 2.3 eV for holes and 0.1 for electrons, against a measured 1.2 and 2.8 (Supardan and colleagues, 2019)."], "quench_ps": 14.1, "partly_crystallised": false, "density_g_cm3": 3.953, "optical_permittivity_zz": 2.939, "gap_ev": {"r2scan": 4.507, "hse06": 5.562, "dielectric_dependent_pbe0": 7.213, "dielectric_dependent_pbe0_with_vibrations": 6.941}, "cations": {"Al": {"anions_around": 4.667, "median_bond_angstrom": 1.816}, "Hf": {"anions_around": 6.8, "median_bond_angstrom": 2.123}}, "largest_force_left_ev_angstrom": 0.024, "structure_from_learned_potential": {"lattice_angstrom": [[11.023, 0.0, 0.0], [0.0, 11.023, 0.0], [0.0, 0.0, 11.023]], "sites_fractional": [["Al", 0.1791, 0.1854, 0.4371], ["O", 0.1151, 0.1268, 0.7983], ["Al", 0.6306, 0.4729, 0.7139], ["O", 0.6713, 0.2601, 0.3055], ["O", 0.3966, 0.7219, 0.5684], ["O", 0.0479, 0.0245, 0.0161], ["O", 0.0446, 0.3262, 0.0748], ["Al", 0.6836, 0.7106, 0.292], ["O", 0.5464, 0.7029, 0.3767], ["Al", 0.7987, 0.9013, 0.5139], ["O", 0.4135, 0.7784, 0.8086], ["Hf", 0.3231, 0.0721, 0.2386], ["O", 0.8034, 0.7669, 0.383], ["O", 0.2605, 0.8501, 0.9437], ["Al", 0.1275, 0.5158, 0.7261], ["O", 0.6589, 0.0341, 0.1909], ["O", 0.5101, 0.0398, 0.757], ["O", 0.964, 0.9236, 0.5592], ["O", 0.6813, 0.805, 0.8166], ["O", 0.0912, 0.6742, 0.7942], ["O", 0.921, 0.1655, 0.6429], ["O", 0.7028, 0.179, 0.7616], ["O", 0.9085, 0.9318, 0.1927], ["O", 0.7357, 0.5483, 0.6146], ["O", 0.5602, 0.2006, 0.9393], ["Al", 0.174, 0.0978, 0.9528], ["Al", 0.8867, 0.2657, 0.1029], ["O", 0.0906, 0.3047, 0.5042], ["Al", 0.3977, 0.9433, 0.8426], ["Al", 0.3239, 0.5823, 0.5922], ["Al", 0.2942, 0.4525, 0.8995], ["Hf", 0.6746, 0.9881, 0.8149], ["Al", 0.2977, 0.8505, 0.0945], ["O", 0.3181, 0.0848, 0.887], ["O", 0.3024, 0.9469, 0.7043], ["O", 0.6624, 0.3916, 0.8409], ["Al", 0.4521, 0.0956, 0.5316], ["Al", 0.9475, 0.3091, 0.5782], ["O", 0.9787, 0.4969, 0.396], ["O", 0.5236, 0.659, 0.0098], ["O", 0.2639, 0.7213, 0.1772], ["Al", 0.5472, 0.5499, 0.1128], ["Al", 0.6362, 0.3171, 0.4755], ["O", 0.0501, 0.8392, 0.3495], ["Al", 0.018, 0.0487, 0.6802], ["O", 0.5763, 0.6153, 0.7583], ["O", 0.7877, 0.0262, 0.4165], ["O", 0.1613, 0.8163, 0.5815], ["Al", 0.4562, 0.297, 0.0244], ["O", 0.6791, 0.7887, 0.5728], ["Al", 0.5327, 0.7908, 0.5125], ["O", 0.9248, 0.7908, 0.9884], ["O", 0.4666, 0.9357, 0.5207], ["O", 0.9283, 0.6587, 0.2009], ["Al", 0.2764, 0.708, 0.859], ["Al", 0.0073, 0.385, 0.9278], ["Al", 0.9423, 0.9433, 0.9295], ["Al", 0.0459, 0.0297, 0.1868], ["Al", 0.8851, 0.5609, 0.6503], ["Al", 0.3143, 0.8647, 0.5655], ["O", 0.6965, 0.8038, 0.1581], ["O", 0.6044, 0.45, 0.3856], ["Al", 0.9577, 0.6656, 0.8968], ["Al", 0.4804, 0.5479, 0.3652], ["Al", 0.7211, 0.2614, 0.9117], ["O", 0.4094, 0.3504, 0.8676], ["O", 0.5391, 0.915, 0.9552], ["O", 0.3082, 0.3865, 0.0632], ["O", 0.9765, 0.4383, 0.6839], ["O", 0.7337, 0.2293, 0.0742], ["O", 0.1496, 0.0728, 0.5711], ["O", 0.999, 0.9131, 0.7804], ["O", 0.5538, 0.3705, 0.6217], ["O", 0.3449, 0.1337, 0.4116], ["O", 0.1415, 0.4916, 0.1948], ["O", 0.2112, 0.16, 0.1085], ["O", 0.9533, 0.6837, 0.5769], ["O", 0.8519, 0.4079, 0.1841], ["O", 0.5693, 0.392, 0.1083], ["Al", 0.7063, 0.6958, 0.7025], ["O", 0.4517, 0.1848, 0.1562], ["Hf", 0.9705, 0.6792, 0.3898], ["Al", 0.9749, 0.5094, 0.1528], ["Al", 0.5824, 0.917, 0.1096], ["O", 0.9245, 0.1483, 0.2057], ["O", 0.9736, 0.5348, 0.9862], ["Hf", 0.1569, 0.462, 0.4024], ["Al", 0.8616, 0.7931, 0.1376], ["O", 0.6744, 0.5738, 0.2092], ["O", 0.2692, 0.8959, 0.4057], ["O", 0.4254, 0.9266, 0.166], ["O", 0.1136, 0.0715, 0.3412], ["O", 0.7548, 0.9883, 0.6479], ["O", 0.8514, 0.649, 0.7815], ["O", 0.8041, 0.0142, 0.9348], ["O", 0.2965, 0.5632, 0.7567], ["O", 0.1941, 0.9377, 0.1808], ["Al", 0.1062, 0.943, 0.4623], ["Al", 0.2784, 0.5654, 0.1358], ["O", 0.1444, 0.4097, 0.8482], ["O", 0.5964, 0.1654, 0.5353], ["Al", 0.6944, 0.4113, 0.2419], ["O", 0.2718, 0.5947, 0.9764], ["Al", 0.0319, 0.7976, 0.6661], ["O", 0.4199, 0.5487, 0.2156], ["Al", 0.1868, 0.3198, 0.1524], ["Al", 0.758, 0.1462, 0.6037], ["Al", 0.2549, 0.0974, 0.7186], ["Al", 0.1984, 0.7893, 0.3078], ["O", 0.8832, 0.2914, 0.9273], ["O", 0.7904, 0.301, 0.5319], ["O", 0.3675, 0.1847, 0.645], ["O", 0.1718, 0.5307, 0.5775], ["O", 0.3599, 0.5037, 0.4572], ["Al", 0.809, 0.0437, 0.2621], ["Hf", 0.5161, 0.2348, 0.7579], ["O", 0.1597, 0.6468, 0.374], ["Al", 0.6149, 0.1877, 0.1738], ["Al", 0.5486, 0.7303, 0.8749], ["O", 0.2098, 0.3002, 0.3111]]}, "structure_after_r2scan": {"lattice_angstrom": [[11.004, -0.237, -0.053], [-0.237, 11.314, 0.203], [-0.053, 0.203, 10.783]], "sites_fractional": [["Al", 0.1821, 0.1846, 0.4439], ["O", 0.1139, 0.1295, 0.7982], ["Al", 0.6283, 0.4811, 0.7072], ["O", 0.6594, 0.2629, 0.3117], ["O", 0.3958, 0.7231, 0.5565], ["O", 0.0484, 0.0176, 0.0119], ["O", 0.0426, 0.3322, 0.0938], ["Al", 0.6746, 0.701, 0.2733], ["O", 0.5502, 0.6938, 0.3749], ["Al", 0.7984, 0.9231, 0.5278], ["O", 0.4055, 0.7851, 0.7937], ["Hf", 0.3206, 0.0613, 0.2571], ["O", 0.8175, 0.7344, 0.3309], ["O", 0.261, 0.8434, 0.9374], ["Al", 0.1256, 0.5193, 0.7297], ["O", 0.6569, 0.0331, 0.1837], ["O", 0.51, 0.0492, 0.7449], ["O", 0.9607, 0.9254, 0.5635], ["O", 0.6712, 0.8112, 0.8018], ["O", 0.0904, 0.6739, 0.7999], ["O", 0.92, 0.1693, 0.6463], ["O", 0.704, 0.1838, 0.7771], ["O", 0.9152, 0.9263, 0.1882], ["O", 0.7377, 0.5591, 0.6105], ["O", 0.5515, 0.2069, 0.9402], ["Al", 0.1723, 0.0992, 0.9538], ["Al", 0.8818, 0.2685, 0.1128], ["O", 0.0926, 0.3037, 0.5073], ["Al", 0.3948, 0.9445, 0.836], ["Al", 0.3234, 0.585, 0.5905], ["Al", 0.2959, 0.4506, 0.9033], ["Hf", 0.6699, 0.9916, 0.822], ["Al", 0.2947, 0.8603, 0.0909], ["O", 0.3124, 0.0725, 0.8865], ["O", 0.3194, 0.9693, 0.678], ["O", 0.6669, 0.3985, 0.8359], ["Al", 0.454, 0.079, 0.5677], ["Al", 0.9496, 0.3137, 0.5815], ["O", 0.9896, 0.4879, 0.3735], ["O", 0.5166, 0.6517, 0.9897], ["O", 0.2693, 0.7307, 0.1782], ["Al", 0.5418, 0.546, 0.0982], ["Al", 0.6336, 0.3177, 0.4734], ["O", 0.0521, 0.8322, 0.3607], ["Al", 0.0115, 0.0508, 0.6845], ["O", 0.5717, 0.6207, 0.7383], ["O", 0.7827, 0.008, 0.3985], ["O", 0.1643, 0.8267, 0.5904], ["Al", 0.4521, 0.2943, 0.0261], ["O", 0.6956, 0.794, 0.5565], ["Al", 0.5398, 0.7901, 0.5022], ["O", 0.9175, 0.7826, 0.9975], ["O", 0.4816, 0.9299, 0.5162], ["O", 0.9679, 0.6547, 0.1939], ["Al", 0.2725, 0.7045, 0.8597], ["Al", 0.0085, 0.3891, 0.9401], ["Al", 0.9367, 0.9315, 0.9388], ["Al", 0.0504, 0.0343, 0.1814], ["Al", 0.8838, 0.5639, 0.6607], ["Al", 0.3224, 0.8632, 0.5595], ["O", 0.6847, 0.8075, 0.1502], ["O", 0.6057, 0.4509, 0.3795], ["Al", 0.9563, 0.6633, 0.9101], ["Al", 0.4826, 0.5425, 0.3641], ["Al", 0.7174, 0.2715, 0.9177], ["O", 0.4124, 0.3612, 0.8584], ["O", 0.5312, 0.9221, 0.9488], ["O", 0.3077, 0.3654, 0.0544], ["O", 0.9728, 0.443, 0.6852], ["O", 0.7255, 0.235, 0.0826], ["O", 0.1418, 0.0747, 0.575], ["O", 0.9956, 0.911, 0.7853], ["O", 0.5556, 0.3774, 0.6153], ["O", 0.3457, 0.123, 0.4296], ["O", 0.1591, 0.4871, 0.2004], ["O", 0.1983, 0.1538, 0.1164], ["O", 0.9589, 0.6822, 0.5796], ["O", 0.8469, 0.4062, 0.1884], ["O", 0.5624, 0.3935, 0.1033], ["Al", 0.7119, 0.7023, 0.6957], ["O", 0.4476, 0.1793, 0.1652], ["Hf", 0.9802, 0.6663, 0.3898], ["Al", 0.9842, 0.5007, 0.1722], ["Al", 0.5771, 0.9176, 0.1077], ["O", 0.9231, 0.1404, 0.1985], ["O", 0.9766, 0.5308, 0.9931], ["Hf", 0.1676, 0.4567, 0.4029], ["Al", 0.8712, 0.7793, 0.1624], ["O", 0.673, 0.5714, 0.1899], ["O", 0.2735, 0.9005, 0.4007], ["O", 0.4234, 0.9305, 0.1664], ["O", 0.1189, 0.0688, 0.3422], ["O", 0.7506, 0.0046, 0.6519], ["O", 0.8488, 0.6537, 0.7878], ["O", 0.8022, 0.0029, 0.9413], ["O", 0.2946, 0.5698, 0.7581], ["O", 0.1904, 0.9337, 0.1812], ["Al", 0.1061, 0.9423, 0.4665], ["Al", 0.2783, 0.5832, 0.1434], ["O", 0.1423, 0.4111, 0.8525], ["O", 0.5941, 0.1722, 0.5506], ["Al", 0.6871, 0.4103, 0.2328], ["O", 0.2718, 0.5888, 0.9805], ["Al", 0.0312, 0.7991, 0.6721], ["O", 0.4206, 0.5489, 0.2107], ["Al", 0.1915, 0.3133, 0.1573], ["Al", 0.7538, 0.1631, 0.6212], ["Al", 0.2502, 0.1018, 0.7166], ["Al", 0.1972, 0.792, 0.3072], ["O", 0.8818, 0.2959, 0.9364], ["O", 0.79, 0.3079, 0.5373], ["O", 0.363, 0.1984, 0.6525], ["O", 0.1708, 0.5277, 0.5776], ["O", 0.3619, 0.5024, 0.4614], ["Al", 0.8106, 0.0269, 0.2445], ["Hf", 0.5138, 0.2468, 0.7555], ["O", 0.1684, 0.647, 0.3758], ["Al", 0.6099, 0.1799, 0.1851], ["Al", 0.5393, 0.7265, 0.8529], ["O", 0.2186, 0.2976, 0.3192]]}, "run_times": ["r²SCAN and HSE06 on the channel's crystal in our DFT code (4 atoms): 11 s on 16 vCPUs (Intel Xeon).", "melt and quench of the insulator on the channel with PET-MAD, 10 runs (302 atoms): 782 to 4,257 s each on 16 vCPUs (AMD EPYC, Intel Xeon).", "r²SCAN relaxation of the stack in our DFT code, 10 runs (392 atoms): 305 to 552 s each on 16 vCPUs (AMD EPYC, Intel Xeon).", "melt, quench and vibrations of the glass with PET-MAD, on its energy's gradient, 6 runs (120 atoms): 5,559 to 5,728 s each on 4 vCPUs (AMD EPYC).", "r²SCAN relaxation of the glass in our DFT code, 6 runs (120 atoms): 136 to 316 s each on 16 vCPUs (AMD EPYC, Intel Xeon).", "levels of the glass in our DFT code, once with HSE06 and twice with dielectric-dependent PBE0, 6 runs (120 atoms): 265 to 451 s each on 16 vCPUs (AMD EPYC, Intel Xeon)."]}